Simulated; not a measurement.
{"reaction": "TeF2 → TeF + F", "what": "Loss of F from tellurium difluoride as a radical, in the gas", "about": "Each species is calculated as one uncharged molecule in vacuum, in its lowest form found, whatever its form in a real solid, liquid or vapour. Molecules are chosen to fill series, and some have never been made.", "series": ["Loss of F from MF2 as a radical, in the gas", "Loss of X from TeX2 as a radical, in the gas", "Loss of F from TeFZ as a radical, in the gas"], "method": {"program": "The DFT code, in Gaussian basis sets, with all electrons and scalar relativity (X2C).", "structures": "Shapes, conformers and spins were searched with the learned potential OrbMol-v2. The lowest few of each spin were then relaxed in PBE0-D3(BJ), which also gave the harmonic vibrations. That used x2c-TZVPPall on C and H, and the energies' basis on other atoms.", "energies": "Single points on those structures, each with a search for lower electronic states, in x2c-TZVPPall (quadruple zeta from K on) with added diffuse functions, and with no counterpoise correction. Open shells are unrestricted, and so is a singlet where that lowers it. Each species has the spin that is lowest in ωB97M-V, which is the main method. ωB97M(2) is a double hybrid.", "CCSD(T)": "On restricted Hartree–Fock orbitals, in x2c-TZVPPall, plus MP2's change on going to x2c-QZVPPall with added diffuse functions. Hf to Hg instead have cc-pwCVTZ-PP and cc-pwCVQZ-PP, with core potentials. The valence is correlated, with any shells just under it, and the rest is frozen. It isn't extrapolated to a complete basis.", "thermal_terms": "An ideal gas at 1 bar, of rigid rotors with PBE0-D3(BJ)'s unscaled harmonic vibrations. The entropy of modes under about 100 cm⁻¹ is damped by Grimme's formula. Only one conformer counts, so entropies and free energies of floppy molecules are rough. All the methods share these terms, and the spin–orbit shift.", "charges_and_bond_orders": "Intrinsic charges and spin populations come from the DFT code's own form of intrinsic atomic orbitals, and bond orders are Wiberg–Mayer indices in similar orbitals.", "spin_orbit_coupling": "Its shift is that of self-consistent two-component PBE0, in a triple-zeta basis with spin–orbit core potentials on heavy atoms. A light degenerate radical has its first-order lowering instead, and a free F, Cl or Br atom has its hydride's shift plus that lowering (an atom's from the DFT code's built-in PBE atom)."}, "check_against_measurements": "On 36 measured main-group bond enthalpies (nearly all to H, halogens or alkyls, and none of them to Ga or In), ωB97M-V is off by a mean of 10 kJ/mol (3.1%), and passes the marks that were set beforehand. Its changes between like molecules are 18% off, and 40 of the 40 clear ones have the right sign. The other methods' mean errors are PBE0-D3(BJ) 4.7% on 39, r²SCAN-D4 5.4% on 39, ωB97M(2) 3.3%, CCSD(T) 3.3% on 38. Cases that the two ωB97M functionals were probably fitted to don't count for those.", "check_of_the_search": "Of 139 random reactions that were searched again, with 2.5 times the effort and other random starts, 0 of 263 species and 2 of 32 saddles came out over 4 kJ/mol lower. The largest fall in a barrier was 41 kJ/mol (13%). The reaction enthalpies moved by a mean of 0.1 kJ/mol (0.04%). That leaves out 1 whose repeat hadn't ended.", "doubts": ["TeF has a degenerate ground state, whose spin–orbit lowering (about 22 kJ/mol to first order) is treated only roughly, and may be missed in part or wholly. Every method shares that error."], "products_less_reactants": {"enthalpy_at_298_K_kJ_per_mol": {"ωB97M-V": 356.1, "PBE0-D3(BJ)": 349.3, "r²SCAN-D4": 359.5, "ωB97M(2)": 358.3, "CCSD(T)": 352.2}, "agreement": "The 5 values agree on its sign. They span 10 kJ/mol, or 3% of ωB97M-V's.", "its_parts_kJ_per_mol": {"ωB97M-V electronic energy": 383.8, "spin–orbit shift": -26.0, "PBE0-D3(BJ) zero-point energy": -5.2, "heating to 298 K": 3.5}, "PBE0-D3(BJ)_entropy_at_298_K_J_per_mol_K": 119, "ωB97M-V_Gibbs_energy_at_1_bar_kJ_per_mol": {"298 K": 320, "500 K": 296, "700 K": 271}, "D3(BJ)_dispersion's_part_of_PBE0's_value_kJ_per_mol": 1.6}, "the_broken_bond_in_PBE0-D3(BJ)": {"ligand": "F", "distances_Å": {"Te–F": 1.888}, "bond_order": 0.7, "relaxed_force_constant_N_per_m": 406, "ligand's_intrinsic_charge_e": -0.55, "ligand's_Bader_charge_e": -0.67, "electronic_energy_to_part_the_unrelaxed_fragments_kJ_per_mol": 377, "their_relaxation_afterwards_kJ_per_mol": {"the rest": 0, "the ligand": 0}}, "ceilings_on_the_rate": {"method": "A rough ceiling, as no path was searched: the equilibrium constant, times the rate at which the two products would rejoin if every collision of hard spheres 5 Å across did so, and at most kT/h. A barrier to rejoining, a change of spin or the need to line up makes the real rate lower, perhaps by powers of ten. It's the forward rate alone, in the high-pressure limit, so a small molecule at a reactor's pressure can be far slower, and a surface far faster. The rates aren't checked against measurements, and an error of 10 kJ/mol changes one 8-fold at 300 °C. The methods share their entropies, whose error can be tenfold too, and isn't in the spread.", "200 °C": {"log10_of_the_rate_per_s": {"ωB97M-V": -23.1, "PBE0-D3(BJ)": -22.3, "r²SCAN-D4": -23.4, "ωB97M(2)": -23.3, "CCSD(T)": -22.6}, "spread_across_methods_in_powers_of_ten": 1.1, "in_ωB97M-V": {"set_by": "the products' parting", "ΔH_kJ_per_mol": 357, "log10_of_the_prefactor_of_exp(−ΔH/RT)_per_s": 16.3}}, "300 °C": {"log10_of_the_rate_per_s": {"ωB97M-V": -16.2, "PBE0-D3(BJ)": -15.6, "r²SCAN-D4": -16.5, "ωB97M(2)": -16.4, "CCSD(T)": -15.9}, "spread_across_methods_in_powers_of_ten": 0.9, "in_ωB97M-V": {"set_by": "the products' parting", "ΔH_kJ_per_mol": 357, "log10_of_the_prefactor_of_exp(−ΔH/RT)_per_s": 16.3}}, "400 °C": {"log10_of_the_rate_per_s": {"ωB97M-V": -11.4, "PBE0-D3(BJ)": -10.9, "r²SCAN-D4": -11.7, "ωB97M(2)": -11.6, "CCSD(T)": -11.1}, "spread_across_methods_in_powers_of_ten": 0.8, "in_ωB97M-V": {"set_by": "the products' parting", "ΔH_kJ_per_mol": 358, "log10_of_the_prefactor_of_exp(−ΔH/RT)_per_s": 16.3}}}, "species": [{"species": "TeF2", "name": "tellurium difluoride", "formula": "F2Te", "spin": "singlet", "starts_relaxed": {"by the learned potential": 8, "by DFT, until clearly higher": 3}, "in_PBE0-D3(BJ)": {"bonds_to_the_centre": [{"ligand": "F", "count": 2, "distances_Å": {"Te–F": 1.888}, "bond_order": 0.7, "relaxed_force_constant_N_per_m": 406, "ligand's_intrinsic_charge_e": -0.55}], "angles_degrees": {"F–Te–F": [94]}, "centre's_charge_e": {"intrinsic": 1.1, "Bader": 1.33}, "dipole_moment_D": 2.65, "highest_filled_level_eV": -6.72, "orbital_gap_eV": 3.94, "zero_point_energy_kJ_per_mol": 9.0, "entropy_at_298_K_J_per_mol_K": 281, "strongest_harmonic_infrared_bands_[cm⁻¹,km/mol]": [[211, 5], [638, 93], [657, 64]], "atoms_Å": "Te 0.000 0.000 0.000; F -0.461 -0.362 1.795; F 1.552 -1.076 0.032"}}, {"species": "TeF", "name": "tellurium monofluoride", "formula": "FTe", "spin": "doublet", "⟨S²⟩_in_ωB97M-V": 0.753, "starts_relaxed": {"by the learned potential": 8, "by DFT, until clearly higher": 1}, "in_PBE0-D3(BJ)": {"bonds_to_the_centre": [{"ligand": "F", "count": 1, "distances_Å": {"Te–F": 1.904}, "bond_order": 0.76, "relaxed_force_constant_N_per_m": 392, "ligand's_intrinsic_charge_e": -0.54}], "centre's_charge_e": {"intrinsic": 0.54, "Bader": 0.66}, "centre's_intrinsic_spin_population": 0.95, "dipole_moment_D": 1.94, "highest_filled_level_eV": -6.52, "orbital_gap_eV": 2.22, "zero_point_energy_kJ_per_mol": 3.8, "entropy_at_298_K_J_per_mol_K": 242, "strongest_harmonic_infrared_bands_[cm⁻¹,km/mol]": [[634, 74]], "atoms_Å": "Te 0.000 0.000 0.000; F -1.590 0.253 1.015"}}, {"species": "F", "name": "fluorine atom", "formula": "F", "smiles": "[F]", "spin": "doublet", "⟨S²⟩_in_ωB97M-V": 0.752}], "run_times": ["search over shapes, conformers and spins, with the learned potential OrbMol-v2, 2 runs (2 to 3 atoms): 6 s each on 4 vCPUs (AMD EPYC).", "PBE0-D3(BJ) relaxations and vibrations, in the DFT code, 3 runs (1 to 3 atoms): 4 to 67 s each on 4 vCPUs (AMD EPYC).", "single points in four functionals, with PBE0's charges and bond orders, in the DFT code, 3 runs (1 to 3 atoms): 3 to 53 s each on 4 vCPUs (AMD EPYC).", "PBE0 single points without and with spin–orbit coupling, in the DFT code, 3 runs (2 to 3 atoms): 3 to 11 s each on 4 vCPUs (AMD EPYC).", "CCSD(T) in a triple-zeta basis, and MP2 in a quadruple-zeta one, in the DFT code, 3 runs (1 to 3 atoms): 4 to 16 s each on 4 vCPUs (AMD EPYC, Intel Xeon).", "PBE0-D3(BJ) single points of the two unrelaxed fragments, in the DFT code (2 atoms): 8 s on 4 vCPUs (AMD EPYC)."]}